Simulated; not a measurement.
{"formula": "Ca8RhAg2", "space_group": "C2/m", "property": "Bader charges", "method": {"name": "r²SCAN, with Bader's analysis of the density", "program": "our DFT code", "known_error": "In our tests on over 100 crystals, our DFT code's and VASP's mean charges of an element differed by 0.01 e in the median, and by about 0.3 e at most, in perchlorates, where our DFT code's match a calculation with all the electrons."}, "notes": ["Sites are numbered by element in the order of the structure's list, and are given only where an element's atoms differ by 0.05 e or more.", "A Bader charge is not an oxidation state: in a salt it's usually smaller, and in an alloy it also counts how the atoms share the space.", "Our own script averages the atoms' charges, and gives any maximum of the density on a bond between two like atoms of a non-metal or metalloid to those atoms.", "Electrons between the atoms, as in an electride, count as an atom's unless the density has a maximum there."], "values": {"mean_charges_e": {"Ca": 1.14, "Rh": -3.69, "Ag": -2.7}, "charges_of_unlike_sites_e": {"Ca1": 1.04, "Ca2": 1.2, "Ca3": 1.15, "Ca4": 1.15}, "mean_basin_volumes_Å3": {"Ca": 19.4, "Rh": 64.5, "Ag": 58.5}}, "structure": {"cell": {"a": 18.645, "b": 5.275, "c": 7.174, "beta": 107.44}, "sites": [["Ca", "4i", 0.0887, 0, 0.4159], ["Ca", "4i", 0.1557, 0, 0.9604], ["Ca", "4i", 0.2926, 0, 0.6906], ["Ca", "4i", 0.471, 0, 0.1953], ["Rh", "2a", 0, 0, 0], ["Ag", "4i", 0.3156, 0, 0.2869]], "relaxed_in": "r²SCAN", "starting_structure": "a calculated one from the Alexandria database"}, "ground_state": {"method": "r²SCAN", "program": "our DFT code", "energy_above_hull_meV_per_atom": 61, "magnetic_order": "none"}, "run_times": {"this_property": ["Our DFT code, r²SCAN single point with Bader charges (11 atoms, 315 k-points): 19 s on 16 vCPUs (AMD EPYC)."]}}